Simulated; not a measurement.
{"formula": "BaNbO2N", "space_group": "P4mm", "property": "elastic stiffness", "method": {"name": "r²SCAN, from the stresses under strains of about 1% with the atoms relaxed, at 0 K", "program": "dft", "known_error": "In our tests of r²SCAN on semiconductors and insulators without moments, the bulk modulus was typically 6% from the measured one (167 crystals), and the shear modulus 4%, mostly too high (57)."}, "notes": ["The constants are the independent ones, in Voigt's notation, with x along a and y in the plane of a and b.", "The first three moduli are a polycrystal's, as Hill's means of Reuss's and Voigt's bounds, and they give the sound speeds and the Debye temperature. The hydrostatic bulk modulus is a single crystal's, in the limit of zero pressure. The minimum conductivity is Cahill's estimate of what vibrations alone would carry in the same solid fully disordered, at high temperature, and isn't the crystal's.", "An elastically stable crystal can still have unstable vibrations.", "The remaining notes are on the crystal's structure and ground state.", "The gap in r²SCAN is typically 20 to 30% too narrow, by our tests."], "caution": "Some of these results are doubtful; see the notes after them.", "structure": {"cell": {"a": 4.051, "c": 4.468}, "sites": [["Ba", "1a", 0, 0, 0], ["Nb", "1b", 0.5, 0.5, 0.4876], ["O", "2c", 0.5, 0, 0.5597], ["N", "1b", 0.5, 0.5, 0.0855]], "relaxed_in": "r²SCAN", "starting_structure": "a calculated one from the Open Quantum Materials Database"}, "values": {"bulk_modulus_GPa": 105, "shear_modulus_GPa": 66.1, "young_modulus_GPa": 164, "poisson_ratio": 0.24, "elastically_stable": true, "elastic_constants_GPa": {"C11": 291, "C12": 109, "C13": 82.3, "C33": 75.9, "C44": 79.8, "C66": 106}, "density_g_per_cm3": 6.26, "hydrostatic_bulk_modulus_GPa": 75.5, "bulk_modulus_bounds_GPa": [75.5, 134], "shear_modulus_bounds_GPa": [53.5, 78.6], "universal_anisotropy_index": 3.1, "bulk_over_shear_modulus": 1.58, "young_moduli_along_x_y_z_GPa": [199, 199, 42.0], "linear_compressibilities_along_x_y_z_per_TPa": [-0.38, -0.38, 14.0], "longitudinal_sound_speed_km_per_s": 5.55, "transverse_sound_speed_km_per_s": 3.25, "mean_sound_speed_km_per_s": 3.6, "debye_temperature_K": 438, "minimum_lattice_thermal_conductivity_W_per_m_K": 1.1}, "ground_state": {"method": "r²SCAN", "program": "dft", "energy_above_hull_meV_per_atom": 25, "magnetic_order": "none"}, "notes_on_the_results": {"notes": ["The crystal is so anisotropic that its polycrystal's moduli are only a rough guide.", "The remaining notes are on the crystal's structure and ground state.", "The crystal lies 25 meV per atom above another structure of this formula, one from our own calculations in space group Pmc2_1."]}, "run_times": {"this_property": ["r²SCAN relaxation in a fixed cell for the elastic constants, 5 runs (5 atoms, 250 k-points): from 11 s (1 step) to 43 s (5 steps) on 4 vCPUs (Intel Xeon), summing to 2.6 min."]}}